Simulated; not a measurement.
{"formula": "ZnMo2O7", "space_group": "P2_1", "property": "band gap under pressure", "method": {"name": "r²SCAN, from cells of slightly less and more volume with the shape and atoms relaxed, at 0 K", "program": "dft", "known_error": "In our tests of r²SCAN on nine mostly stiff crystals without moments, the gap's dE/d ln V was on average 1.0 eV from the measured one and its dE/dP 7 meV per GPa, though a soft crystal's error per GPa can be many times that."}, "notes": ["The remaining notes are on the crystal's structure and ground state.", "In a wide-gap oxide of Ti, V, Nb, Ta, Mo or W, the gap in r²SCAN is typically 0 to 15% below the measured edge of absorption, by our tests."], "caution": "The crystal's structure or ground state is in some doubt; see the notes after the results.", "structure": {"cell": {"a": 5.778, "b": 6.859, "c": 8.021, "beta": 109.59}, "sites": [["Zn", "2a", -0.1157, 0, 0.1164], ["Mo", "2a", 0.0175, 0.5234, 0.289], ["Mo", "2a", 0.5367, 0.4662, 0.714], ["O", "2a", 0.02, 0.4342, 0.0816], ["O", "2a", 0.1997, 0.0982, 0.2811], ["O", "2a", 0.1888, 0.8834, 0.6582], ["O", "2a", 0.1098, 0.2589, 0.7372], ["O", "2a", 0.304, 0.491, 0.4921], ["O", "2a", 0.3637, 0.7299, 0.2418], ["O", "2a", 0.4374, 0.5592, 0.8848]], "relaxed_in": "r²SCAN", "starting_structure": "a calculated one from the Materials Project"}, "values": {"gap_slope_with_pressure_meV_per_GPa": -340, "gap_slope_with_log_volume_eV": 1.89, "least_direct_gap_slope_with_log_volume_eV": 1.42, "hydrostatic_bulk_modulus_GPa": 5.6}, "ground_state": {"method": "r²SCAN", "program": "dft", "energy_above_hull_meV_per_atom": 70, "band_gap_eV": 3.74, "magnetic_order": "none"}, "notes_on_the_results": {"notes": ["With 2% less and more volume (steps of 0.02 in ln V), and the shape and atoms relaxed, the pressure changes by +0.10 and −0.12 GPa, which is a bulk modulus of 5.6 GPa. Each 1% of volume changes a by 0.30%, b by 0.61% and c by 0.10%, and the angles too.", "The r²SCAN gap changes by −38 meV when squeezed and by +37 meV when stretched, so dE/d ln V is 1.89 eV and dE/dP is −339.5 meV per GPa.", "The least direct gap changes by −28 meV when squeezed and by +28 meV when stretched, so its dE/d ln V is 1.42 eV and its dE/dP is −255.2 meV per GPa.", "The remaining notes are on the crystal's structure and ground state.", "The crystal's relaxation moved far from the starting structure."]}, "run_times": {"this_property": ["r²SCAN relaxation in a fixed cell, 9 runs (20 atoms, 150 k-points): from 35 s (4 steps) to 71 s (7 steps) on 16 vCPUs, summing to 8.2 min.", "r²SCAN single point with band energies, 3 runs (20 atoms, 36 k-points): from 12 s (bands at 65 k-points) to 17 s (bands at 52 k-points) on 16 vCPUs (AMD EPYC), summing to 45 s.", "Together these used 2.4 vCPU-hours."]}}